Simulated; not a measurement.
{"formula": "Rb3FeCl5", "space_group": "I422", "property": "band gap", "method": {"name": "HSE06, without phonons or spin–orbit coupling", "program": "dft", "known_error": "In our tests on 44 magnetic insulators of 3d metals, HSE06 missed the measured gap, mostly an edge of absorption, by 0.7 eV on average, and was usually too wide."}, "notes": ["Excitations within a partly filled d shell can absorb light far below this gap.", "Coordinates of k are in the reciprocal axes of the conventional cell.", "The remaining notes are on the crystal's structure and ground state.", "r²SCAN+U+rVV10 can choose the wrong magnetic order, or give one to a crystal that really has none.", "With a U, an order of the d orbitals can distort a crystal far more than it really does."], "caution": "The crystal's structure or ground state is in some doubt; see the notes after the results.", "structure": {"cell": {"a": 8.626, "c": 14.311}, "sites": [["Rb", "2a", 0, 0, 0], ["Rb", "2b", 0, 0, 0.5], ["Rb", "8j", 0.1579, 0.6579, 0.25], ["Fe", "4c", 0, 0.5, 0], ["Cl", "4e", 0, 0, 0.2437], ["Cl", "16k", 0.1448, 0.3452, 0.4021]], "relaxed_in": "r²SCAN+U+rVV10 (U = 2.5 eV on Fe)", "starting_structure": "a calculated one from the Materials Project"}, "values": {"band_gap_eV": 3.68, "gap_type": "direct", "valence_top_at": "Γ", "conduction_bottom_at": "Γ", "least_direct_gap_eV": 3.68, "sizes_of_the_largest_moments_within_atomic_spheres_μB": {"Fe": 3.48}}, "ground_state": {"method": "r²SCAN+U+rVV10", "program": "dft", "energy_above_hull_meV_per_atom": 15, "band_gap_eV": 2.97, "magnetic_order": "antiferromagnetic", "kind_of_order_is_decided_in_this_method": false}, "notes_on_the_results": {"notes": ["The valence bands are as high at the zone-boundary point k = (0.5, 0.5, 0.5), to within 0.01 eV.", "The remaining notes are on the crystal's structure and ground state.", "The crystal's relaxation began in space group I4/mcm with 18 atoms in the primitive cell, and didn't keep that symmetry.", "The magnetic order is undecided, since the lowest states are too close to rank with confidence.", "The gap depends on the order: in r²SCAN+U+rVV10 and on the same k-points, another state, with a net moment of 4.0 μB per formula unit, has a gap that is 0.05 eV narrower."]}, "run_times": {"this_property": ["HSE06 single point with band energies (18 atoms, 16 k-points, bands at 5 k-points, spin-polarised): 90 s on 16 vCPUs (AMD EPYC)."]}}